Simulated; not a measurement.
{"material": "amorphous SiO₂/largely crystalline HfO₂ with an oxide layer of 75% Sn and 25% Na", "family": "dipole layers between amorphous silica and largely crystalline hafnia", "design": {"dopant": "Na", "codopant": "Sn", "share": 75}, "added_cations_1e14_per_cm2": {"Na": 1.81, "Sn": 5.44}, "method": "Learned potentials made this structure. NEP89 quenched the two films, and PET-MAD relaxed them, and then, with every mass set to 25 u, melted the middle of the stack at 5000 K, held it at 3200 K for 4.5 ps, cooled it to 1400 K in 9 ps and then to 100 K, and relaxed it. r²SCAN at 500 eV (PAW, Γ point, dipole correction) then relaxed it for up to 12 steps, towards 0.12 eV/Å. Atoms tagged 0 stayed where the potentials put them, and those tagged 2 moved as one body. The undoped stacks' and crystalline oxides' values were calculated beforehand in the DFT code, with the same PAW files. A threshold shift is the vacuum step of a blank, which is the same stack with a layer of HfO₂, less this stack's.", "check_against_measurements": "This method missed its check: for six elements, differences between mean shifts were 0.32 V off, where 0.25 was allowed and predicting no change gives 0.44. That supports a large change's direction, and not its size. The other quantities are unchecked. No measured shift was compared for Na. No measured shift was compared for Sn.", "limits": "There is no silicon channel, gate metal or fixed charge, and the layer was put at the interface by hand. The potentials have no explicit long-range electrostatics. PET-MAD's energies favour large dipoles more than r²SCAN's do, so it probably exaggerates differences between layers. The slab's free faces can set its gap. The melt's height is fixed by an assumed volume for each oxide, which the added thickness mostly repeats.", "note": "This is one small glass. Its step scatters from glass to glass by 0.6 to 1.2 V, depending on the layer, so only the mean of many is a prediction. A state's shares are as the DFT code divides it among the atoms, and another division would give other shares.", "zero_of_the_shifts": "The blank only adds HfO₂ to HfO₂, which should shift nothing, yet its vacuum step lies 0.26 ± 0.05 V from that of the stack with no layer, for an unknown cause. So the zero of these shifts is unsure by about that much, and those from the blank were mostly more negative than the measured ones.", "threshold_shift_of_all_cells_V": {"mean": -0.454, "standard_error": 0.077, "cells": 123, "mean_from_the_stack_with_no_layer": -0.196}, "r2SCAN": {"vacuum_step_hafnia_less_silica_eV": -1.616, "slab_gap_eV": 1.629, "highest_filled_state_shares": {"O": 0.95, "Si": 0.0, "Hf": 0.05, "Sn": 0.0, "Na": 0.0}, "lowest_empty_state_shares": {"O": 0.55, "Si": 0.02, "Hf": 0.03, "Sn": 0.4, "Na": 0.01}, "threshold_shift_V": 0.868, "largest_force_left_eV_per_angstrom": 0.644, "dopants": {"Na": {"effective_coordination_number": 3.79, "oxygen_bond_angstrom": 2.473, "share_of_its_oxygens_on_Si": 0.56, "share_of_its_oxygens_on_Hf": 0.44}, "Sn": {"effective_coordination_number": 4.84, "oxygen_bond_angstrom": 2.038, "share_of_its_oxygens_on_Si": 0.54, "share_of_its_oxygens_on_Hf": 0.42}}, "Si_O_Si_bridges": 40, "oxygens_on_one_Si": 16, "O_O_bonds": 0}, "structure_from_the_learned_potentials": {"cell_angstrom": [10.5, 10.5, 29.0], "elements": "O Si Si O Si Si O O O O O O O O Si Si O Si O O Si O Si O O O O O O O O O Si Si Si Si O Si O O O O O O O O O Si Si Si O O Si O Si Si Si O O Si O Si O O O O O O O O Si O O O O Hf O Hf Hf O O Hf O O Hf O O O O O O O O O Hf O O O O Hf Hf O Hf Hf Hf O O Hf O Hf O O Hf Hf Hf O Hf O Hf Hf O Hf O O O O O O O O O O O O Hf O O Hf O O Hf Hf O O Sn O Na Sn O O O O Sn Sn O O O O Sn O O Na Sn O O", "tags": "001111010100100111101010100001111000001110011111100001000101111000001001212112212111211222221112121212211222212222211212111111122121111222211212111111111111111111111", "positions_angstrom": [[3.792, 8.636, 7.709], [7.759, 6.128, 5.976], [10.146, 2.226, 9.782], [5.479, 9.743, 12.05], [0.251, 8.468, 9.023], [9.788, 10.097, 11.216], [2.529, 9.743, 5.78], [4.151, 5.133, 9.89], [0.84, 8.974, 7.583], [9.662, 7.286, 9.024], [9.82, 1.981, 8.111], [0.315, 0.647, 6.091], [0.059, 9.077, 12.237], [5.934, 2.507, 5.685], [5.158, 8.145, 8.45], [6.708, 0.263, 11.641], [7.791, 3.649, 16.324], [3.238, 0.961, 9.154], [6.444, 0.511, 10.082], [5.305, 6.587, 8.068], [0.415, 4.896, 13.814], [7.894, 6.068, 7.587], [6.363, 5.049, 13.019], [7.062, 10.428, 5.639], [6.364, 3.149, 9.733], [6.581, 5.103, 5.527], [7.075, 1.338, 7.837], [5.059, 8.904, 5.402], [7.426, 7.683, 5.567], [5.019, 8.222, 10.046], [3.187, 8.53, 12.174], [8.686, 2.52, 10.444], [7.69, 3.778, 10.459], [0.003, 4.905, 6.114], [1.467, 10.311, 6.864], [2.9, 5.617, 5.909], [6.392, 8.9, 7.707], [5.436, 4.038, 5.993], [2.413, 4.235, 18.004], [6.95, 6.032, 14.175], [8.248, 10.204, 11.816], [0.161, 3.307, 5.961], [8.515, 2.015, 5.788], [7.337, 4.386, 11.919], [0.087, 1.014, 10.916], [1.449, 7.963, 9.955], [2.503, 5.896, 11.772], [9.161, 3.082, 15.522], [6.088, 1.682, 9.044], [7.073, 1.446, 6.219], [10.377, 5.223, 7.713], [4.625, 1.343, 8.417], [3.629, 8.592, 6.073], [8.519, 4.98, 9.744], [6.535, 8.962, 6.068], [9.963, 1.967, 6.491], [4.356, 5.309, 8.332], [3.836, 3.75, 12.112], [9.2, 5.596, 5.393], [3.92, 5.233, 11.484], [3.41, 10.174, 10.128], [4.224, 9.178, 11.128], [9.786, 9.596, 9.676], [1.372, 5.433, 5.441], [4.016, 4.548, 5.322], [2.956, 5.472, 7.534], [5.168, 4.098, 7.608], [2.117, 0.875, 7.938], [0.898, 3.557, 13.043], [3.246, 7.139, 5.501], [9.157, 5.873, 8.566], [8.635, 1.647, 14.942], [4.187, 7.671, 23.678], [0.818, 4.115, 20.008], [0.69, 10.485, 23.634], [7.591, 2.913, 18.46], [5.915, 1.778, 17.964], [0.689, 3.866, 22.144], [4.19, 9.117, 22.156], [9.428, 3.937, 18.364], [5.941, 5.28, 21.662], [2.447, 5.609, 19.564], [5.675, 0.931, 15.235], [2.121, 9.468, 17.914], [4.188, 3.865, 22.146], [0.694, 6.665, 19.856], [0.08, 2.811, 16.331], [5.941, 0.03, 21.672], [0.688, 5.231, 23.619], [7.686, 10.485, 23.633], [7.691, 5.232, 23.619], [2.439, 5.279, 21.663], [7.571, 6.764, 19.332], [9.605, 6.811, 17.81], [4.182, 2.847, 18.3], [7.686, 2.427, 23.674], [7.654, 9.414, 20.085], [7.686, 7.672, 23.677], [4.188, 1.372, 19.706], [5.938, 6.527, 23.249], [9.221, 0.2, 19.515], [4.187, 2.425, 23.677], [0.689, 9.119, 22.159], [6.067, 4.872, 15.998], [2.874, 5.41, 16.318], [2.439, 2.75, 21.861], [9.439, 8.004, 21.867], [7.689, 9.118, 22.158], [9.437, 0.031, 21.677], [5.904, 0.149, 19.518], [5.938, 8.004, 21.866], [2.438, 0.032, 21.674], [9.438, 6.526, 23.249], [9.437, 1.284, 23.258], [2.438, 6.527, 23.249], [6.451, 1.612, 12.465], [9.399, 5.579, 19.495], [0.689, 2.427, 23.673], [0.754, 2.906, 18.273], [5.938, 1.28, 23.256], [3.085, 1.619, 13.336], [0.729, 8.132, 18.4], [2.13, 6.7, 17.676], [2.489, 1.736, 17.9], [4.224, 9.455, 20.018], [4.49, 6.236, 15.556], [7.627, 4.263, 20.076], [9.438, 2.752, 21.863], [4.193, 10.483, 23.63], [8.602, 1.256, 17.672], [4.19, 5.231, 23.619], [4.194, 6.609, 19.518], [9.526, 9.302, 18.059], [0.47, 1.319, 19.437], [2.477, 0.146, 19.431], [9.439, 5.279, 21.661], [5.937, 2.752, 21.862], [7.687, 3.866, 22.144], [2.439, 8.005, 21.866], [4.172, 4.08, 19.979], [5.89, 5.68, 19.646], [2.438, 1.282, 23.256], [7.617, 1.49, 19.943], [0.689, 7.671, 23.678], [7.426, 0.455, 16.145], [3.032, 2.16, 10.155], [9.14, 8.019, 13.877], [2.101, 2.781, 11.727], [0.742, 3.312, 10.194], [6.562, 9.692, 17.741], [4.269, 3.793, 16.312], [6.686, 6.778, 16.686], [4.991, 2.017, 13.716], [1.448, 7.557, 11.889], [6.0, 4.414, 18.06], [1.52, 5.21, 14.976], [5.803, 3.872, 14.06], [9.521, 4.342, 14.503], [5.846, 7.892, 15.006], [7.965, 9.031, 15.667], [0.181, 6.352, 13.042], [1.72, 1.681, 15.186], [7.919, 8.076, 17.664], [0.712, 9.347, 20.074], [5.217, 5.891, 12.225]]}, "structure_after_r2SCAN": {"cell_angstrom": [10.5, 10.5, 29.0], "elements": "O Si Si O Si Si O O O O O O O O Si Si O Si O O Si O Si O O O O O O O O O Si Si Si Si O Si O O O O O O O O O Si Si Si O O Si O Si Si Si O O Si O Si O O O O O O O O Si O O O O Hf O Hf Hf O O Hf O O Hf O O O O O O O O O Hf O O O O Hf Hf O Hf Hf Hf O O Hf O Hf O O Hf Hf Hf O Hf O Hf Hf O Hf O O O O O O O O O O O O Hf O O Hf O O Hf Hf O O Sn O Na Sn O O O O Sn Sn O O O O Sn O O Na Sn O O", "tags": "001111010100100111101010100001111000001110011111100001000101111000001001212112212111211222221112121212211222212222211212111111122121111222211212111111111111111111111", "positions_angstrom": [[3.792, 8.636, 7.709], [7.759, 6.128, 5.976], [10.086, 2.311, 9.723], [5.551, 9.655, 12.16], [0.199, 8.52, 9.004], [9.775, 10.232, 11.17], [2.529, 9.743, 5.78], [4.047, 5.07, 9.855], [0.84, 8.974, 7.583], [9.689, 7.266, 9.101], [9.82, 1.981, 8.111], [0.315, 0.647, 6.091], [0.084, 9.274, 12.203], [5.934, 2.507, 5.685], [5.158, 8.145, 8.45], [6.676, 0.344, 11.692], [7.534, 4.256, 15.92], [3.223, 1.039, 9.154], [6.374, 0.489, 10.125], [5.305, 6.587, 8.068], [0.238, 5.212, 13.507], [7.894, 6.068, 7.587], [6.304, 5.434, 12.737], [7.062, 10.428, 5.639], [6.322, 3.135, 9.734], [6.581, 5.103, 5.527], [7.075, 1.338, 7.837], [5.059, 8.904, 5.402], [7.426, 7.683, 5.567], [5.004, 8.277, 10.049], [3.202, 8.607, 12.198], [8.634, 2.525, 10.456], [7.648, 3.797, 10.408], [0.003, 4.905, 6.114], [1.467, 10.311, 6.864], [2.9, 5.617, 5.909], [6.392, 8.9, 7.707], [5.436, 4.038, 5.993], [2.13, 5.078, 17.49], [6.844, 6.667, 13.726], [8.252, 10.369, 11.827], [0.161, 3.307, 5.961], [8.515, 2.015, 5.788], [7.257, 4.583, 11.782], [0.109, 1.119, 10.839], [1.475, 8.167, 9.909], [2.401, 6.022, 11.698], [8.854, 3.552, 15.114], [6.079, 1.656, 9.042], [7.073, 1.446, 6.219], [10.377, 5.223, 7.713], [4.625, 1.343, 8.417], [3.629, 8.592, 6.073], [8.534, 4.933, 9.695], [6.535, 8.962, 6.068], [9.963, 1.967, 6.491], [4.356, 5.309, 8.332], [3.72, 3.898, 12.117], [9.2, 5.596, 5.393], [3.798, 5.362, 11.393], [3.461, 10.316, 10.22], [4.24, 9.234, 11.131], [9.712, 9.645, 9.66], [1.372, 5.433, 5.441], [4.016, 4.548, 5.322], [2.956, 5.472, 7.534], [5.168, 4.098, 7.608], [2.117, 0.875, 7.938], [0.823, 3.853, 12.908], [3.246, 7.139, 5.501], [9.157, 5.873, 8.566], [8.187, 2.188, 14.524], [3.88, 8.461, 23.193], [0.493, 4.952, 19.494], [0.383, 11.275, 23.148], [7.338, 3.627, 18.058], [5.623, 2.513, 17.549], [0.382, 4.656, 21.658], [3.883, 9.907, 21.671], [9.154, 4.671, 17.851], [5.634, 6.07, 21.177], [2.158, 6.422, 19.093], [5.101, 1.669, 15.055], [1.715, 10.361, 17.348], [3.882, 4.655, 21.661], [0.449, 7.485, 19.366], [-0.246, 3.249, 15.911], [5.634, 0.82, 21.187], [0.382, 6.021, 23.133], [7.38, 11.275, 23.148], [7.384, 6.022, 23.134], [2.132, 6.069, 21.178], [7.24, 7.447, 19.033], [9.245, 7.576, 17.465], [3.893, 3.633, 17.846], [7.38, 3.217, 23.189], [7.36, 10.11, 19.483], [7.38, 8.462, 23.192], [3.876, 2.191, 19.273], [5.631, 7.317, 22.763], [8.973, 0.981, 19.019], [3.88, 3.215, 23.192], [0.382, 9.909, 21.674], [5.936, 5.508, 15.634], [2.663, 6.312, 15.861], [2.133, 3.541, 21.376], [9.132, 8.794, 21.382], [7.382, 9.908, 21.672], [9.131, 0.821, 21.192], [5.557, 0.935, 19.058], [5.631, 8.794, 21.38], [2.131, 0.822, 21.189], [9.131, 7.316, 22.764], [9.13, 2.074, 22.772], [2.132, 7.317, 22.763], [6.237, 1.708, 12.412], [9.18, 6.26, 19.069], [0.382, 3.217, 23.188], [0.497, 3.704, 17.749], [5.631, 2.07, 22.77], [2.819, 1.742, 13.12], [0.402, 8.925, 17.894], [1.814, 7.565, 17.118], [2.244, 2.534, 17.421], [3.903, 10.249, 19.482], [4.334, 7.203, 14.924], [7.378, 4.995, 19.609], [9.131, 3.542, 21.378], [3.886, 11.273, 23.145], [8.213, 1.923, 17.214], [3.883, 6.021, 23.134], [3.919, 7.374, 18.891], [9.187, 10.067, 17.478], [0.177, 2.139, 18.916], [2.164, 0.945, 18.946], [9.133, 6.069, 21.176], [5.63, 3.542, 21.377], [7.381, 4.656, 21.659], [2.132, 8.795, 21.381], [3.876, 4.884, 19.492], [5.55, 6.379, 19.196], [2.132, 2.072, 22.771], [7.356, 2.21, 19.525], [0.382, 8.461, 23.192], [6.907, 1.183, 15.743], [2.962, 2.294, 10.085], [8.928, 8.124, 13.356], [1.885, 2.829, 11.619], [0.626, 3.456, 10.116], [6.209, 10.353, 17.201], [4.055, 4.769, 15.909], [6.577, 7.512, 16.245], [4.674, 2.509, 13.331], [1.428, 7.744, 11.797], [5.798, 5.11, 17.636], [1.25, 5.759, 14.682], [5.723, 4.379, 13.849], [9.257, 4.778, 14.089], [5.855, 8.398, 14.537], [7.149, 9.859, 14.649], [-0.01, 6.58, 12.628], [1.656, 1.463, 15.366], [7.563, 8.834, 17.618], [0.378, 10.163, 19.546], [5.108, 6.148, 11.94]]}, "run_times": ["melt and quench of 2 cells with the learned potential PET-MAD, 64 runs (165 atoms): 2,116 to 9,102 s each on 4 vCPUs (AMD EPYC, Intel Xeon).", "r²SCAN relaxation, 128 runs (165 atoms): 138 to 1,027 s each on 16 vCPUs (AMD EPYC, Intel Xeon).", "HSE06 single point, 4 runs (165 atoms): 750 to 912 s each on 16 vCPUs (Intel Xeon)."]}